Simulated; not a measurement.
{"formula": "BaSrF2", "space_group": "R-3m", "property": "optical response and colour of a metal", "method": {"name": "r²SCAN", "program": "dft", "known_error": "In our tests on 21 metals, its reflectance near 633 nm missed the measured one by 4 percentage points in the median, but by 19 to 28 in copper, TiN and AuAl₂, and in an earlier test by 38 in VN."}, "notes": ["The spectrum is that of independent particles, without local fields or spin–orbit coupling. The free electrons' damping isn't calculated, but taken as 0.1 eV. The transitions between bands are smeared by 0.1 eV, and their lifetimes, which would smooth peaks and dips, are left out.", "A reflectance is a flat surface's at normal incidence, and the colour is that of its mirror reflection in daylight. They and ε are means over polarisations. The film is free-standing and has that mean ε, and the sunlight is AM1.5G. The sphere is far smaller than the wavelength, and a value for a range is a mean over photon energy. The dip is the lowest clear local minimum from 390 to 750 nm, and its place is only rough."], "caution": "Some of these results are doubtful; see the notes after them.", "values": {"unscreened_plasma_energy_of_free_electrons_eV": null, "polarisation_of_plasmon_and_onset": "none, as they are those of the mean ε", "lowest_plasmon_eV": null, "interband_onset_eV": null, "reflectance_percent": {"450 nm": 20, "550 nm": 28, "633 nm": 36, "650 nm": 37}, "permittivity_at_633_nm": {"ε1": -0.48, "ε2": 3.5}, "dip_in_reflectance": {"wavelength_nm": 470, "reflectance_percent": 19}, "interband_ε2": {"0.5 eV": 30, "0.75 eV": 13, "1 eV": 7.3, "1.25 eV": 6.9, "1.5 eV": 5.2, "2 eV": 3.4, "3 eV": 2.5, "5 eV": 1.1}, "plasmonic_quality_−ε1/ε2_at_633_nm": 0.14, "colour_CIELAB": {"L*": 60, "a*": 9, "b*": 13, "C*": 16}, "sunlight_absorbed_by_an_opaque_piece_percent": 60, "daylight_through_a_10_nm_film_percent": 72, "width_of_hyperbolic_range_eV": 0.0, "absorption_of_a_small_sphere_in_water_um2_per_um3": {"400 to 700 nm": 34, "700 to 1350 nm": 26}, "mean_interband_ε2_from_800_to_2500_nm": 11}, "structure": {"cell": {"a": 4.45, "c": 19.871}, "sites": [["Ba", "3a", 0, 0, 0], ["Sr", "3b", 0, 0, 0.5], ["F", "6c", 0, 0, 0.3776]], "relaxed_in": "r²SCAN", "starting_structure": "a calculated one from the Alexandria database"}, "ground_state": {"method": "r²SCAN", "program": "dft", "energy_above_hull_meV_per_atom": 79, "magnetic_order": "none"}, "notes_on_the_results": {"notes": ["In this method it is a semimetal, whose few free carriers depend on how the Fermi level is smeared. Their plasma energy comes out about 1.3 eV (1.5 across c and 1.0 along c), which is too rough to count as a value, and the plasmon gets none either.", "Up to 8 eV, the mean ε₂ of the transitions between bands has local peaks of 2.5 at 3.0 eV and 1.3 at 5.7 eV. It is already over 1 at 0.3 eV, the lowest energy that is looked at, so no onset is given. But it falls under 1 higher up. Counting only energies below 5 eV, it stays there longest from 3.53 eV, and that stretch ends at 4.92 eV.", "At 633 nm, by axis, ε is −1.2 + 1.9i across c and 0.88 + 6.7i along c. Depending on the polarisation, it reflects 38% across c and 33% along c, a contrast of 5 points.", "Between 0.5 and 5 eV, a small sphere of it in water absorbs with its most prominent peak at 3.08 eV, where its cross-section for each volume is 55 μm² per μm³ and ε is −1.9 + 1.8i for the polarisation that absorbs most. The sphere's plasmon needs ε₁ near −3.5 and a small ε₂.", "From 2.35 eV to 3.99 eV, ε₁ is negative for one polarisation and positive for another, and that is the widest of several such stretches. But to count as hyperbolic it has to be larger in size than ε₂ in both, and no such range is 0.05 eV wide. Within that stretch it comes nearest at 2.90 eV, where ε is 2.2 + 2.1i across c and −2.5 + 2.5i along c."]}, "run_times": {"this_property": ["r²SCAN single point with independent-particle optics (4 atoms, 675 k-points, 59 bands, k·p interpolation between the k-points): 36 s on 4 vCPUs (AMD EPYC)."]}}